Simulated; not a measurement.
{"material": "amorphous Si₅₀Al₃₇Mg₁₃ oxide", "nominal_atomic_percent": {"Al": 13.78, "Mg": 4.84, "O": 62.76, "Si": 18.62}, "how_its_cells_were_made": "The learned potential PET-MAD-S 1.6 cooled 6 melts of about 102 atoms (starting temperature 4000 to 4300 K) at 88 to 94 K/ps, with its pressure corrected to DFT's, to 45% of their starting temperature, and then to 300 K in a few ps. VASP, in r²SCAN+rVV10 without spin, then relaxed each glass's atoms and volume at 0 K. Springs kept the hot anions from pairing. So fast a quench leaves more disorder than a real glass has, and the composition may really crystallise or unmix.", "cell": "Number 1 of 6. One cell's values scatter about the glass's.", "atoms_in_the_cell": {"Al": 14, "Mg": 5, "O": 64, "Si": 19}, "structure": {"method": "A learned potential's quench, last relaxed in r²SCAN+rVV10 by our DFT code.", "cubic_cell_side_angstrom": 10.908, "positions_angstrom": {"Al": [[1.63, 3.65, 7.55], [1.28, 7.63, 6.17], [6.19, 3.0, 8.87], [4.58, 5.04, 4.24], [1.84, 1.1, 9.05], [9.25, 7.98, 9.69], [2.03, 4.86, 1.92], [7.65, 1.49, 6.99], [0.02, 1.88, 6.3], [9.06, 2.85, 2.01], [5.03, 2.17, 0.83], [6.88, 9.64, 10.63], [8.88, 8.09, 1.63], [2.43, 5.99, 9.63]], "Mg": [[6.48, 6.7, 5.73], [4.0, 8.06, 7.02], [7.23, 10.69, 4.95], [4.01, 2.23, 3.96], [9.52, 8.08, 6.9]], "O": [[0.03, 8.8, 5.67], [5.47, 3.53, 4.23], [9.84, 1.41, 2.64], [3.54, 1.58, 0.29], [7.99, 0.04, 10.23], [2.02, 6.2, 5.51], [9.66, 4.56, 7.26], [1.47, 0.53, 1.51], [3.43, 3.65, 7.41], [3.43, 1.22, 8.37], [4.6, 8.11, 2.77], [5.89, 10.14, 1.09], [10.0, 4.3, 1.97], [9.35, 9.76, 1.83], [1.64, 10.33, 9.38], [3.69, 5.36, 2.43], [7.83, 3.23, 3.18], [6.15, 2.0, 10.36], [10.34, 7.93, 0.31], [8.55, 2.47, 0.4], [10.55, 8.79, 8.64], [9.83, 6.9, 2.65], [7.24, 10.59, 6.96], [7.47, 0.3, 2.95], [1.77, 8.7, 1.38], [9.62, 6.27, 9.31], [1.23, 2.11, 10.32], [7.53, 4.21, 5.68], [2.05, 3.14, 1.79], [3.15, 10.22, 3.06], [1.69, 7.65, 9.88], [5.73, 6.43, 1.17], [1.1, 4.96, 8.68], [5.87, 6.23, 3.89], [5.93, 8.29, 6.77], [0.99, 2.05, 7.76], [7.84, 2.28, 8.69], [5.5, 10.14, 3.95], [9.29, 1.75, 6.52], [8.37, 6.63, 6.09], [5.68, 2.13, 7.44], [4.85, 5.56, 6.09], [9.27, 10.39, 4.43], [5.93, 9.48, 9.15], [3.58, 5.31, 10.73], [3.06, 4.06, 4.47], [3.49, 8.59, 5.2], [0.06, 6.72, 7.09], [5.15, 1.38, 2.44], [3.52, 6.23, 8.2], [7.96, 8.26, 0.01], [1.35, 6.05, 0.79], [0.95, 3.7, 5.88], [2.1, 8.49, 7.49], [0.99, 5.19, 3.38], [0.65, 9.77, 3.39], [7.02, 1.69, 5.28], [3.74, 1.46, 5.66], [7.35, 8.0, 2.62], [5.33, 3.83, 1.09], [0.65, 0.54, 5.43], [8.16, 8.45, 8.23], [5.62, 4.59, 8.55], [9.79, 5.01, 4.6]], "Si": [[1.23, 8.93, 8.8], [8.86, 5.11, 5.91], [0.96, 7.6, 0.54], [4.43, 5.03, 7.57], [2.04, 1.87, 0.78], [6.79, 9.23, 7.82], [5.97, 7.23, 2.58], [1.68, 4.78, 4.85], [10.88, 10.16, 4.79], [9.09, 0.03, 2.82], [7.02, 3.13, 4.52], [4.1, 1.9, 7.11], [1.74, 10.07, 2.27], [4.64, 5.24, 1.04], [10.5, 5.63, 8.17], [5.95, 10.87, 2.49], [10.19, 5.42, 3.07], [4.1, 9.19, 3.87], [7.81, 1.61, 10.23]]}}, "density": {"method": "The volume that VASP's r²SCAN+rVV10 gave after the learned potential's quench.", "known_error": "It was 4% from the measured density (root mean square) in 45 oxide glasses and dense films.", "g_per_cm3": 2.63}, "thermal_conductivity": {"method": "Calculated by the harmonic theory of Allen and Feldman, in r²SCAN+rVV10 without spin, by our plane-wave PAW DFT code. That relaxed the cell's atoms again at its volume, to 0.003 eV/Å, and found its force constants by perturbation theory, at 500 eV and Γ. They were interpolated to 4×4×4 wavevectors, with the long-ranged forces of the Born charges. A mode's diffusivity sums its couplings to the others by the heat flux, and we gave that sum's delta function a Gaussian's standard deviation of 1.4 meV, which is four spacings of the lower half of the modes. The modes have Bose–Einstein statistics, and the structure is frozen at every temperature. Anharmonicity, the long free paths of sound waves, any electrons' heat and a film's interfaces are left out.", "known_error": "It usually reads low, and it failed its check on films. For about 55 bulk oxide glasses at room temperature, it gave a median 0.8 of the measured value, and 0.65 to 1.1 for eight in ten. About a quarter of those were measured as diffusivities, which we multiplied by our own heat capacities. For 19 oxide and nitride films the median was 0.8 too, but that range was 0.5 to 1.6, and it predicted the changes between one laboratory's films no better than assuming none. In–Zn and In–Ga–Zn oxides read 0.45 to 0.75, and no oxide of Hf or Zr could be checked. Other temperatures are nearly unchecked, and the cold values can be much lower still, as Si₃N₄'s was at 100 K.", "at_300_k_w_per_m_k": 1.06, "along_x_y_and_z_at_300_k_w_per_m_k": [1.01, 1.06, 1.12], "by_temperature_w_per_m_k": {"100 K": 0.48, "150 K": 0.703, "200 K": 0.863, "250 K": 0.978, "300 K": 1.06, "400 K": 1.17, "500 K": 1.24, "600 K": 1.28}}, "dielectric_response": {"method": "Perturbation theory in r²SCAN+rVV10 by our DFT code, on a shifted 2×2×2 mesh, with the ions' part from the harmonic modes at Γ. One soft mode can dominate that part in a cell.", "known_error": "These weren't themselves checked against measurements. In 356 oxide cells both constants were a median 2% above those of a method in VASP, whose static constant erred by about 25% against measured oxides. That one was 1.6 to 1.8 times too high for five of nine films with much La or Zr, and only 0.4 to 0.6 of the four highest measured constants, those of Nb₂O₅, SrTa₂O₆, LaLuO₃ and a bismuth borate.", "electronic_dielectric_constant": 2.45, "static_dielectric_constant": 6.4, "mean_born_charges_e": {"Al": 2.78, "Mg": 2.05, "O": -1.69, "Si": 3.1}}, "run_times": ["r²SCAN+rVV10 relaxation, perturbation theory with a field and Allen–Feldman sums in our DFT code (102 atoms): 381 s on 16 vCPUs (AMD EPYC)."]}